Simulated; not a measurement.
{"formula": "Re2Al", "space_group": "I4/mmm", "property": "relaxed structure and ground state", "method": {"name": "rev-vdW-DF2", "program": "VASP 6.6.1", "in_general": "The crystal is relaxed with density functional theory in VASP, a plane-wave PAW code, using rev-vdW-DF2, a nonlocal van der Waals functional, with spin. DFT starts from a learned potential's guess (PET-MAD or PET-OMat) where that lies near the starting structure, and from the starting structure too where the guess goes far. A few collinear magnetic orders are tried wherever a moment survives, and the relaxation keeps the starting symmetry unless such an order lowers it. All this is at 0 K, for perfectly ordered crystals, without zero-point energy, spin–orbit coupling or a Hubbard U. VASP gives the energies, forces and stresses, and our own optimiser moves the atoms and the cell, with the stress corrected for the finite cutoff."}, "values": {"volume_Å3_per_atom": 14.3, "density_g_per_cm3": 15.46, "formation_energy_eV_per_atom": -0.243, "band_gap_eV": 0.0, "magnetic_order": "none"}, "structure": {"cell": {"a": 2.986, "c": 9.622}, "sites": [["Re", "4e", 0, 0, 0.3312], ["Al", "2a", 0, 0, 0]], "relaxed_in": "rev-vdW-DF2", "starting_structure": "a calculated one from the Materials Project", "before_relaxation": {"space_group": "I4/mmm", "cell": {"a": 2.994, "c": 9.54}, "sites": [["Re", "4e", 0, 0, 0.331], ["Al", "2a", 0, 0, 0]]}}, "notes_on_the_results": {"notes": ["Relaxed Re₂Al: space group I4/mmm, 3 atoms in the primitive cell, 14.30 Å³ per atom, 15.46 g/cm³", "Neighbours: Re has 9 Re (4 at 2.63, 4 at 2.99 and 1 at 3.25 Å) and 4 Al at 2.66 Å [1 more Al at 3.19 Å]. Al has 8 Re at 2.66 Å and 4 Al at 2.99 Å.", "Formation energy: −0.243 eV per atom, from hcp Re (space group P6_3/mmc) and fcc Al (space group Fm-3m).", "Magnetism: no moments. No lower state came from starting with parallel spins.", "Band gap (rev-vdW-DF2): none, so it is a metal. The density of states at the Fermi level, averaged over about 0.1 eV, is 0.47 per eV per atom."]}, "run_times": {"this_calculation": ["VASP, rev-vdW-DF2 single point, 3 runs (3 atoms, light settings): from 15 s (512 k-points) to 25 s (512 k-points, spin-polarised) on 16 vCPUs, summing to 61 s.", "The learned potential PET-OMat, finite-difference Hessian to precondition DFT's relaxation, 2 runs (3 atoms): 7 to 8 s each on 4 vCPUs (Intel Xeon).", "VASP, rev-vdW-DF2 relaxation, 2 runs (3 atoms, 4 steps): 67 s (512 k-points) and 2.6 min (2,700 k-points) on 16 vCPUs (AMD EPYC).", "VASP, rev-vdW-DF2 single point with band energies (3 atoms, 972 k-points, bands at 256 k-points): 38 s on 16 vCPUs (AMD EPYC).", "Together these used 87 vCPU-minutes."]}}